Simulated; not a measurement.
{"formula": "CaCuSb", "space_group": "P6_3/mmc", "property": "phonon-limited electrical resistivity", "method": {"name": "An attempt at harmonic phonons and their coupling to the electrons by linear response in PBEsol, with spin–orbit coupling, and then at the Boltzmann equation, whose result our own script scales to the converged plasma energy", "program": "dft"}, "notes": ["The second relaxation has no spin–orbit coupling.", "It's in PBEsol since the DFT code's linear response in r²SCAN doesn't take spin–orbit coupling."], "caution": "Some of these results are doubtful; see the notes after them.", "structure": {"cell": {"a": 4.432, "c": 8.241}, "sites": [["Ca", "2a", 0, 0, 0], ["Cu", "2c", "1/3", "2/3", 0.25], ["Sb", "2d", "1/3", "2/3", 0.75]], "relaxed_in": "r²SCAN", "starting_structure": "a measured one from the Crystallography Open Database"}, "values": {"resistivity_300K_microohm_cm": null}, "ground_state": {"method": "r²SCAN", "program": "dft", "energy_above_hull_meV_per_atom": 0, "magnetic_order": "none"}, "notes_on_the_results": {"notes": ["No value is given. It is a semimetal or a poor metal, with a plasma energy of 1.1 eV in PBEsol, whose few carriers depend too much on the functional and the mesh.", "The run for the linear response has 3.4 times as many states at the Fermi level as the ground state's, so its coupling could be that of another state. Relaxed again, its volume is 3.6% smaller. Its Fermi surface has features that are too fine for the mesh. The run's numbers follow all the same. They may be far off.", "The DFT code relaxed the crystal again in PBEsol, where its volume is 3.6% smaller. Linear response gave its harmonic phonons and their coupling to the electrons, with spin–orbit coupling, on a mesh that stands for a supercell 13 Å wide. The electrons' smearing of 0.4 eV, with which the phonons were calculated, can hide a weak charge-density wave. For the sums over the Fermi surface, the phonons and their coupling were interpolated onto a much denser mesh.", "By the Boltzmann equation, phonons give a perfect crystal 68.4 μΩ cm at 300 K, as the inverse of its mean conductivity. It is 50.3 in the plane of a and b, and 244 along c.", "Carriers, in PBEsol: a plasma energy of 1.10 eV, 0.08 states per eV per atom at the Fermi level, and a root mean square speed of 0.35 × 10⁶ m/s. The plasma energy is a root mean square over directions. It is 1.28 in the plane of a and b, and 0.552 along c.", "Scattering: λ = 0.06, and λ_tr = 0.07 with each collision counted by how much it turns the current. Half of λ_tr comes from phonons under 9.2 meV. The lifetime, by Drude's formula, is 59.6 fs.", "In μΩ cm, the resistivity is 1207 λ_tr over the square of the plasma energy in eV, times 0.97 for how fully 300 K excites the phonons, and times 0.97 for the rest: the current favours the states that scatter least, and the bands change within kT of the Fermi level. With only the temperature and the phonons' excitation changed, as in Ziman's formula, it rises by 0.352% per K at 300 K, and falls to 13 μΩ cm at 77 K, where that formula errs high. Half of the resistivity at 77 K comes from phonons under 8.9 meV.", "The mean free path, weighted by the current, is 53.8 nm. A square wire 8 nm wide along a, the best of three directions at right angles, would have 216 μΩ cm, if its walls scatter every electron diffusely. That isn't converged, so it isn't among the values.", "By Drude's formula, the resistivity is scaled from the plasma energy on the Fermi surface's mesh to the converged one. The mean free path isn't scaled, and its change with the mesh isn't given. With an eighth of the points on the mesh for the Fermi surface, the resistivity comes out 11% higher, and changes by up to 64% along single directions, and the wire's differs by 87%. The density of states on the mesh for the Fermi surface is 26% below the converged one, so λ is probably about as much too low. The figure that is given for the states at the Fermi level is the converged one, and not the mesh's. The phonons' own mesh wasn't refined. At q = (0.5, 0, 0) and q = (0.5, 0, 0.5) in the reciprocal axes of the cell that is given, where a distortion would double the primitive cell, the phonons are merely interpolated, so an instability there could be missed.", "The remaining notes are on the crystal's structure and ground state.", "The ground state's bands, in r²SCAN, touch or overlap only slightly, and that functional can close a real gap.", "Spin–orbit coupling takes the ground state's density of states at the Fermi level from 0.02 to 0.06 per eV per atom."], "on_the_method": {"known_error": "In our tests on 16 heavy metals it gave 0.6 to 1.3 times the measured resistivities, and typically 0.85 times. Those runs had passed the checks that this one failed."}}, "run_times": {"this_property": ["PBEsol single point, 2 runs (6 atoms): 6 s (75 k-points) and 11 s (726 k-points) on 4 vCPUs (AMD EPYC).", "PBEsol relaxation (6 atoms, 405 k-points, 4 steps): 14 s on 4 vCPUs (AMD EPYC).", "PBEsol+SOC DFPT electron–phonon coupling with its ground state, Boltzmann resistivity and Eliashberg equations (6 atoms, 486 k-points, 18-point q-mesh, 3,888-point fine k- and q-mesh): 44 min on 60 vCPUs (AMD EPYC).", "Together these used 44 vCPU-hours."]}}